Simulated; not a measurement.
{"formula": "BaCuCrF7", "space_group": "Cc", "property": "electric field gradients and quadrupole couplings", "method": {"name": "r²SCAN+U (U = 3 eV on Cu and 1 eV on Cr)", "program": "dft", "known_error": "In our tests on 74 crystals, none a known magnet or with a U, 83 quadrupole couplings lay typically 10% from the measured ones, but small ones can be far off, and in four salts with nearly degenerate d orbitals Fe's Mössbauer splittings were mostly 1.6 to 3 times too large."}, "notes": ["The gradients are for atoms at rest. Vzz is the tensor's principal value of largest size. A coupling is the size of eQVzz/h, for the isotope's tabulated quadrupole moment Q (Stone, IAEA, INDC(NDS)-0833, 2021). A site's number counts its element's sites in the structure's order.", "The gradients are those of the magnetic state, whose order, uneven filling of the orbitals or slight distortion can give a site a gradient or an asymmetry that the structure's symmetry forbids. Where it makes a site's atoms differ, the largest is given. An NQR line leaves out the hyperfine field of that order, which would split it.", "The remaining notes are on the crystal's structure and ground state.", "In our tests on five chlorides and bromides, the gap in r²SCAN with a U was up to 1.5 eV too narrow. We have tested no fluoride, whose gap may be several eV too narrow.", "r²SCAN+U can choose the wrong magnetic order, or give one to a crystal that really has none."], "caution": "The crystal's structure or ground state is in some doubt; see the notes after the results.", "values": {"sites": {"Ba": {"Vzz_1e21_V_per_m2": -7.54, "asymmetry": 0.41, "isotope": "137Ba", "quadrupole_coupling_size_MHz": 43.0, "highest_NQR_line_MHz": 22.1}, "Cu": {"Vzz_1e21_V_per_m2": 27.4, "asymmetry": 0.1, "Vzz_axis": "towards a neighbouring F", "isotope": "63Cu", "quadrupole_coupling_size_MHz": 146, "highest_NQR_line_MHz": 73.0}, "Cr": {"Vzz_1e21_V_per_m2": -1.41, "asymmetry": 0.37, "isotope": "53Cr", "quadrupole_coupling_size_MHz": 5.11, "highest_NQR_line_MHz": 2.61}, "F1": {"Vzz_1e21_V_per_m2": 9.36, "asymmetry": 0.31}, "F2": {"Vzz_1e21_V_per_m2": -7.05, "asymmetry": 0.72}, "F3": {"Vzz_1e21_V_per_m2": 8.82, "asymmetry": 0.31}, "F4": {"Vzz_1e21_V_per_m2": 6.53, "asymmetry": 0.7}, "F5": {"Vzz_1e21_V_per_m2": 7.52, "asymmetry": 0.18}, "F6": {"Vzz_1e21_V_per_m2": 10.0, "asymmetry": 0.3}, "F7": {"Vzz_1e21_V_per_m2": 10.4, "asymmetry": 0.51}}}, "structure": {"cell": {"a": 10.674, "b": 9.988, "c": 5.554, "beta": 118.57}, "sites": [["Ba", "4a", 0, 0.1823, 0], ["Cu", "4a", 0.186, 0.404, 0.6221], ["Cr", "4a", 0.3129, 0.1123, 0.857], ["F", "4a", 0.0055, 0.3156, 0.5118], ["F", "4a", 0.1235, 0.4255, 0.2211], ["F", "4a", 0.129, 0.0477, 0.7395], ["F", "4a", 0.2609, 0.2715, 0.9769], ["F", "4a", 0.2618, 0.2013, 0.5223], ["F", "4a", 0.3689, 0.4597, 0.7221], ["F", "4a", 0.3692, 0.0433, 0.2237]], "relaxed_in": "r²SCAN+U (U = 3 eV on Cu and 1 eV on Cr)", "starting_structure": "a calculated one from the Open Quantum Materials Database"}, "ground_state": {"method": "r²SCAN+U", "program": "dft", "energy_above_hull_meV_per_atom": 10, "magnetic_order": "ferrimagnetic", "kind_of_order_is_decided_in_this_method": false}, "notes_on_the_results": {"notes": ["Among the atoms of Cu, Vzz lies along 2 different directions.", "By Löwdin's projections, Cu's d orbitals hold 9.16 electrons, and dxy + dx²−y² − (dxz + dyz)/2 − dz² is +0.80, with z along the axis of Vzz. These counts move charge from anions to cations, so they compare only between sites with like neighbours, and to about 0.03 electron. A positive imbalance makes Vzz more positive, but uneven p orbitals, which aren't counted, often outweigh it.", "The remaining notes are on the crystal's structure and ground state.", "The crystal lies 10 meV per atom above another structure of this formula, one built by analogy with a form of BaCuFeF₇, in space group C2.", "The magnetic order is undecided, since the lowest states are too close to rank with confidence.", "The gap depends on the order: in r²SCAN+U and on the same k-points, another state, with opposed spins and no net moment, has a gap that is 0.10 eV wider.", "The electrons with a U may settle in several states, and this is the lowest that a search found in this cell."]}, "run_times": {"this_property": ["r²SCAN+U single point with electric field gradients (20 atoms, 160 k-points, spin-polarised): 68 s on 16 vCPUs (AMD EPYC).", "r²SCAN+U single point (20 atoms, 160 k-points, spin-polarised): 92 s on 16 vCPUs (AMD EPYC).", "Together these used 43 vCPU-minutes."]}}